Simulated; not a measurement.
{"formula": "ZnFeSi2O6", "space_group": "C2/c", "property": "relaxed structure and formation energy", "method": {"name": "r²SCAN+U (U = 2.5 eV on Fe)", "program": "dft", "known_error": "On oxides and halides with a U in our tests, it missed measured formation enthalpies by 0.03 eV per atom and volumes by 1% on average. Its competing phases and elements may have used any of our builds. Put on one zero, their energies agreed within 0.13 meV per atom in nine of ten, but about one magnetic run in fifty ended in another state."}, "notes": ["A learned potential took the relaxation's first steps, and DFT finished it. No distortion of lower symmetry was looked for, except any that an order of spins or orbitals brings, so the crystal may be unstable against one.", "The hull is built from a list of measured and predicted phases of these elements, in the same method. Most of those were relaxed by a learned potential and then loosely by DFT, which in a few left the potential's cell as it was.", "The energies of the metals with a U, and of O₂, F₂ and Cl₂, each have a shift that is fitted to measured formation enthalpies.", "A label such as O1 counts that element's sites, in the structure's order.", "The formation energy is relative to hcp Zn, Fe's fitted energy, diamond Si and O₂'s fitted energy.", "Our list of phases has no other structure of this formula, so none was compared.", "The relaxed crystal is itself among the listed phases, one from the Materials Project.", "Its gap is called direct or indirect in the zone of the magnetic cell, which is twice as large as the crystal's primitive cell and folds its bands.", "In our tests on oxides, the gap in r²SCAN with a U missed measured ones by 0.5 eV on average, and was about as often too wide as too narrow.", "r²SCAN+U can choose the wrong magnetic order, or give one to a crystal that really has none."], "caution": "Some of these results are doubtful; see the notes after them.", "values": {"formation_energy_eV_per_atom": -2.516, "energy_above_hull_meV_per_atom": 13, "band_gap_eV": 2.58, "gap_is_direct": false, "least_direct_gap_eV": 2.6, "density_g_per_cm3": 4.01, "volume_Å3_per_atom": 11.33, "magnetic_order": "antiferromagnetic", "kind_of_order_is_decided_in_this_method": true, "net_moment_μB_per_formula_unit": 0.0, "dimensions_of_bonding": 3, "is_polar": false, "nearest_neighbours_Å": {"Si–O": 1.61, "Zn–O": 1.9, "Fe–O": 2.03}, "neighbours": {"Zn": "4 O (2 at 1.90 and 2 at 2.05 Å) [ZnO₄, with angles of 92, 94, 99 and 164°]", "Fe": "6 O (2 at 2.03, 2 at 2.18 and 2 at 2.33 Å) [FeO₆ octahedron, uneven bonds, angles 80 to 101°]", "Si": "4 O (1 at 1.61, 1 at 1.63 and 2 at 1.64 Å) [SiO₄ tetrahedron, angles 107 to 115°]", "O1": "1 Si at 1.61 Å, 1 Zn at 1.90 Å (Si–O–Zn 121°) and 1 Fe at 2.18 Å", "O2": "1 Si at 1.64 Å, 2 Fe at 2.03 and 2.33 Å and 1 Zn at 2.05 Å", "O3": "2 Si at 1.63 and 1.64 Å (141° apart)"}, "shortest_distances_of_other_pairs_Å": {"Zn–Fe": 2.93, "Zn–Si": 3.07, "Si–Si": 3.08, "Fe–Si": 3.25, "Fe–Fe": 3.27}, "lowest_mixture_of_other_formulas": [{"formula": "Fe2SiO4", "space_group": "Pnma", "share_of_atoms": 0.35, "formation_energy_eV_per_atom": -2.203, "structure_is_from": "the Materials Project"}, {"formula": "Zn2SiO4", "space_group": "R-3", "share_of_atoms": 0.35, "formation_energy_eV_per_atom": -2.347, "structure_is_from": "the Materials Project"}, {"formula": "SiO2", "space_group": "P3_221", "share_of_atoms": 0.3, "formation_energy_eV_per_atom": -3.12, "structure_is_from": "the Materials Project"}], "energy_above_that_mixture_meV_per_atom": 13}, "structure": {"cell": {"a": 9.813, "b": 9.372, "c": 5.294, "beta": 111.43}, "sites": [["Zn", "4e", 0, 0.236, 0.25], ["Fe", "4e", 0, 0.8976, 0.25], ["Si", "8f", 0.196, 0.416, 0.7282], ["O", "8f", 0.1196, 0.2644, 0.6213], ["O", "8f", 0.1249, 0.0876, 0.1497], ["O", "8f", 0.1453, 0.4734, 0.9716]], "relaxed_in": "r²SCAN+U (U = 2.5 eV on Fe)", "before_relaxation": {"source": "a calculated one from the Materials Project", "space_group": "C2/c", "cell": {"a": 9.86, "b": 9.431, "c": 5.399, "beta": 110.93}, "sites": [["Zn", "4e", 0, 0.2352, 0.25], ["Fe", "4e", 0, 0.8958, 0.25], ["Si", "8f", 0.1957, 0.417, 0.7211], ["O", "8f", 0.1166, 0.2642, 0.6232], ["O", "8f", 0.1252, 0.0835, 0.1608], ["O", "8f", 0.1438, 0.4782, 0.959]]}}, "notes_on_the_results": {"notes": ["Through its 4 O, Zn shares edges with 3 Fe, and corners with 4 Si. Through its 6 O, Fe shares edges with 3 Zn and 2 Fe, and corners with 6 Si. Through its 4 O, Si shares corners with 2 Zn, 3 Fe and 2 Si (Si–O–Si 141°).", "Occupations of the d shells' natural orbitals, out of 1 for each spin, with U = 2.5 eV on Fe: Fe, majority 1.00 × 4, 0.99 and minority 0.99, 0.12, 0.06, 0.03, 0.02.", "The electrons with a U may settle in several states, and this is the lowest that a search found in this cell."]}, "run_times": {"relaxation_and_ground_state": ["The learned potential PET-OMat, first guess at the structure, which DFT may not use (20 atoms): 8 s on 4 vCPUs (AMD EPYC).", "r²SCAN+U single point, 10 runs: from 11 s (20 atoms, 32 k-points, light settings) to 32 s (20 atoms, 45 k-points, spin-polarised) on 4 vCPUs (AMD EPYC), summing to 3.4 min.", "r²SCAN+U single point, 10 runs (spin-polarised): from 10 s (40 atoms, 16 k-points, light settings) to 40 s (40 atoms, 84 k-points) on 16 vCPUs (AMD EPYC), summing to 2.9 min.", "r²SCAN+U search for the lowest filling of the orbitals, 2 runs (spin-polarised, light settings): 24 s (40 atoms, 6 k-points) and 2.0 min (20 atoms, 12 k-points) on 4 vCPUs (AMD EPYC).", "r²SCAN+U relaxation (20 atoms, 40 k-points, spin-polarised, 7 steps): 20 s on 16 vCPUs (AMD EPYC).", "r²SCAN+U single point with band energies, 2 runs (40 atoms, 84 k-points, spin-polarised): 28 s (bands at 16 k-points) and 49 s (bands at 67 k-points) on 16 vCPUs (AMD EPYC).", "Together these used 95 vCPU-minutes."]}}